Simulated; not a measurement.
{"formula": "CuGa2Al", "space_group": "P2_1/m", "property": "electric field gradients and quadrupole couplings", "method": {"name": "r²SCAN", "program": "dft", "known_error": "In our tests on 74 crystals, 83 quadrupole couplings of various elements lay typically 10% from the measured ones, and within 25% four times in five, though small ones can be far off."}, "notes": ["The gradients are for atoms at rest. Vzz is the tensor's principal value of largest size. A coupling is the size of eQVzz/h, for the isotope's tabulated quadrupole moment Q (Stone, IAEA, INDC(NDS)-0833, 2021)."], "caution": "Some of these results are doubtful; see the notes after them.", "values": {"sites": {"Cu": {"Vzz_1e21_V_per_m2": -0.26, "asymmetry": 0.93, "Vzz_axis": "towards a neighbouring Al", "isotope": "63Cu", "quadrupole_coupling_size_MHz": 1.4, "highest_NQR_line_MHz": 0.795}, "Ga": {"Vzz_1e21_V_per_m2": -2.64, "asymmetry": 0.11, "isotope": "69Ga", "quadrupole_coupling_size_MHz": 10.9, "highest_NQR_line_MHz": 5.47}, "Al": {"Vzz_1e21_V_per_m2": -2.44, "asymmetry": 0.84, "isotope": "27Al", "quadrupole_coupling_size_MHz": 8.65, "highest_NQR_line_MHz": 2.35}}}, "structure": {"cell": {"a": 3.837, "b": 7.77, "c": 4.608, "beta": 114.31}, "sites": [["Cu", "2e", 0.2029, 0.25, 0.4072], ["Ga", "4f", 0.3551, 0.5385, 0.7122], ["Al", "2e", 0.9078, 0.25, 0.8214]], "relaxed_in": "r²SCAN", "starting_structure": "a calculated one from the Alexandria database"}, "ground_state": {"method": "r²SCAN", "program": "dft", "energy_above_hull_meV_per_atom": 127, "magnetic_order": "none"}, "notes_on_the_results": {"notes": ["At Cu, a coarser mesh of k-points changes the gradient by 19%.", "By Löwdin's projections, Cu's d orbitals hold 9.67 electrons, and dxy + dx²−y² − (dxz + dyz)/2 − dz² is +0.01, with z along the axis of Vzz. These counts move charge from anions to cations, so they compare only between sites with like neighbours, and to about 0.03 electron. A positive imbalance makes Vzz more positive, but uneven p orbitals, which aren't counted, often outweigh it.", "At Ga and Al, a coarser mesh of k-points may change the gradient by up to a quarter, or by 0.04 × 10²¹ V/m² where it is small.", "Where the asymmetry is near 1, Vzz's sign and axis say little.", "The remaining notes are on the crystal's structure and ground state.", "The crystal's structure is within 0.1 Å of space group Cmcm."]}, "run_times": {"this_property": ["r²SCAN single point with electric field gradients, 2 runs (8 atoms): 21 s (1,512 k-points) and 41 s (3,240 k-points) on 16 vCPUs (Intel Xeon).", "r²SCAN single point (8 atoms, 704 k-points): 23 s on 16 vCPUs (Intel Xeon).", "Together these used 23 vCPU-minutes."]}}